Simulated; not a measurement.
{"formula": "Ag6AuGe", "space_group": "Amm2", "property": "Bader charges", "method": {"name": "r²SCAN, with Bader's analysis of the density", "program": "our DFT code", "known_error": "In our tests on over 100 crystals, our DFT code's and VASP's mean charges of an element differed by 0.01 e in the median, and by about 0.3 e at most, in perchlorates, where our DFT code's match a calculation with all the electrons."}, "notes": ["Sites are numbered by element in the order of the structure's list, and are given only where an element's atoms differ by 0.05 e or more.", "A Bader charge is not an oxidation state: in a salt it's usually smaller, and in an alloy it also counts how the atoms share the space.", "Our own script averages the atoms' charges, and gives any maximum of the density on a bond between two like atoms of a non-metal or metalloid to those atoms.", "Electrons between the atoms, as in an electride, count as an atom's unless the density has a maximum there.", "The values leave out spin–orbit coupling."], "values": {"mean_charges_e": {"Ag": 0.05, "Au": -0.4, "Ge": 0.1}, "charges_of_unlike_sites_e": {"Ag1": 0.05, "Ag2": 0.0, "Ag3": 0.06, "Ag4": 0.06}, "mean_basin_volumes_Å3": {"Ag": 16.9, "Au": 20.0, "Ge": 17.2}}, "structure": {"cell": {"a": 4.755, "b": 5.787, "c": 10.07}, "sites": [["Ag", "2a", 0, 0, 0], ["Ag", "2b", 0.5, 0, 0.1639], ["Ag", "4d", 0, 0.2481, 0.2516], ["Ag", "4e", 0.5, 0.2497, 0.9136], ["Au", "2a", 0, 0, 0.5034], ["Ge", "2b", 0.5, 0, 0.6636]], "relaxed_in": "r²SCAN", "starting_structure": "a calculated one from the Alexandria database"}, "ground_state": {"method": "r²SCAN", "program": "our DFT code", "energy_above_hull_meV_per_atom": 74, "magnetic_order": "none"}, "run_times": {"this_property": ["Our DFT code, r²SCAN single point with Bader charges (8 atoms, 672 k-points): 51 s on 4 vCPUs (AMD EPYC)."]}}